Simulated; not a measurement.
{"what": "The passage of one Ar atom from the gas through monolayer 1H-MoS₂ with one S vacancy in the upper face.", "series": ["Gases through monolayer 1H-MoS₂ with one S vacancy in the upper face (the gas changes)", "Ar through openings in monolayer 1H-MoS₂ (the opening changes)", "Ar through sheets with one chalcogen vacancy in the upper face (the sheet changes)"], "method": "Plane-wave PAW DFT in VASP 6.6.1, with Gaussian smearing of 0.01 eV, and a correction of the energy for the cell's dipole. Structures, and every value that names no other method, are from r²SCAN+rVV10 on Γ alone, at its own lattice constant. Structures, paths and vibrations are on quicker settings (450 eV, coarser grids and softer datasets), and the values under energies are single points at 500 eV. At each minimum and top the next lower total moment was tried too. So was the next higher, if the free guest and the empty sheet have that much, if moments were opposed, or if the gap for turning a spin was under 1.2 eV. Where a low-lying state had two or more unpaired electrons on separate atoms, one start with those opposed was tried as well. The values of HSE06+D3(BJ), rev-vdW-DF2, RPBE+D3(0) are single points at those structures, from r²SCAN+rVV10's lowest spin state and any of another total within 0.4 eV, and not their own minima or saddles. D3 is added by the library dftd3, with no three-body term. Each value under energies includes the change that r²SCAN+rVV10 gave on a shifted 2×2 k-mesh. The periodic cell is neutral, with one guest, and the sheet free-standing, with no substrate or field. Spin is collinear, with no spin–orbit coupling. Energies are static, with no zero-point or thermal terms, except where they say so.", "search": "The learned potential PET-MAD-S 1.6 proposed the structures. It relaxed the gas from 36 random places and turns within the sheet, each at a fixed height and within 2.0 Å of the defect's middle, and from ten above it. From 3 of the lowest of those in which the gas and the sheet stayed whole, it pulled the gas out to both sides, which gave no whole way through. For its well, r²SCAN+rVV10 also relaxed the gas from just over that middle. Minima were relaxed in r²SCAN+rVV10 with every atom free and the cell fixed. No way was tried on which the gas comes out in pieces or changes atoms with the sheet, and reactions weren't searched for, so a lower route or minimum may exist.", "lab_check": "This kind missed four of its five marks against measurements, in r²SCAN+rVV10, one of them only for want of two rates. The barriers out of bilayer silica's cage for Ar, Kr and Xe are 1% under, 11% over and 22% over those that we infer from release temperatures on Ru (Zhong et al., Adv. Funct. Mater. 29, 1806583), so their rise from Ar to Xe is 57% too steep. Ten wells on graphene are 19% deeper in all than values scaled from graphite's, and neon's twice as deep. Three wells' heights are within 4%. Of twelve measured limits on rates through perfect sheets, ten are met, and for two we have no rate. We found no measured barrier for a known vacancy, boundary or hole, so those are unchecked.", "known_errors": "The search can miss a lower path or minimum. Eight random cases were searched again, harder and from another seed: seven gave the same within 2 meV, and one a top 16% higher. In cells 1.8 times as large, three cases on graphene and h-BN had tops and wells within 7%. The other functionals are at the main one's lattice constant, so part of their spread is strain. In graphene and h-BN, RPBE gains about 0.8 eV for each Å by which the sheet's bonds lengthen in all, which can be most of a low barrier, and rev-vdW-DF2 a third of that. On the chalcogenides that turns the relaxations' noise into up to 0.01 eV, or all of helium's well. ", "definitions": "Energies count from the free, relaxed gas and the empty sheet, unless they say otherwise. The path runs from above the sheet to below it. A height is that of the gas's centre of mass over the sheet's middle plane, as that lies about the opening. A well is a minimum in which the gas is whole, and none of its atoms lies within 1.2 times their covalent radii's sum of one of the sheet's. A minimum that fails that test counts as bonded, but for a noble gas's. The energy that is simply called the well's is that of the lowest before the path's first hump, or where the faces are alike, of any deeper one after its last, whose mirror image would come first. One within the opening is any between the first and last humps, and can lie outside the sheet. The contacts are the shortest, and the tightest for the atoms' covalent radii, and needn't be whole shells. An element's widening is the mean move, away from the gas and within the sheet's plane, of its atom that is nearest to the gas and any up to 0.3 Å further.", "empty_sheet": {"cell": "Mo27S53", "lattice_constant_A": 3.176, "faces_are_alike": false, "widest_straight_channel_radius_to_the_nuclei_A": 1.77, "cell_moment_muB": 0, "gap_between_the_cells_levels_at_Γ_eV": {"r²SCAN+rVV10": 1.26, "HSE06+D3(BJ)": 1.72}, "about": "It was relaxed from the lowest form that an earlier search, in our DFT code, had found from starts near the plain cut. One whose atoms have hopped to other sites could be lower.", "largest_move_as_the_opening_relaxed_A": 0.1}, "free_gas": {"moment_muB": 0}, "outcome": "There is no barrier to give, as the learned potential found no way on which the gas came through whole and left the sheet's atoms in their places. DFT didn't test that.", "energies": {"well_over_the_free_gas_eV": {"r²SCAN+rVV10": -0.151, "HSE06+D3(BJ)": -0.192, "rev-vdW-DF2": -0.135, "RPBE+D3(0)": -0.136}}, "agreement": {"well_over_the_free_gas": "The 4 functionals span 0.057 eV (38% of r²SCAN+rVV10's value), and agree on the sign."}, "well": {"height_A": 4.04, "from_the_axis_A": 0.03, "closest_contacts_A": ["Ar to S 3.90", "Ar to Mo 4.40", "Ar to S 3.91", "Ar to S 3.91", "Ar to Mo 4.41", "Ar to Mo 4.41"], "bader_charge_e": -0.01, "largest_move_of_a_sheet_atom_A": 0.0, "cell_moment_muB": 0, "gap_between_the_cells_levels_at_Γ_eV": {"r²SCAN+rVV10": 1.25, "HSE06+D3(BJ)": 1.72}}, "structures": {"about": "Cartesian positions in Å, from r²SCAN+rVV10, of the guest and then of 24 of the sheet's atoms about its way.", "cell": [[14.29, 8.25, 0.0], [-14.29, 8.25, 0.0], [0.0, 0.0, 17.0]], "empty": ["Mo 3.14 -1.81 -0.03", "Mo 1.53 0.89 -0.08", "S 3.08 0.00 1.52", "S 3.17 0.02 -1.60", "Mo 4.74 0.92 0.00", "Mo -1.53 0.89 -0.08", "S 0.00 0.00 -1.66", "Mo -3.17 3.65 0.00", "S -1.54 2.67 1.52", "S -1.60 2.73 -1.60", "Mo 0.00 3.63 -0.03", "S 1.54 2.67 1.52", "S 1.60 2.73 -1.60", "Mo -1.58 -4.57 0.00", "Mo -3.14 -1.81 -0.03", "S -1.54 -2.67 1.52", "S -1.56 -2.75 -1.60", "Mo 1.58 -4.57 0.00", "Mo 0.00 -1.77 -0.08", "S 1.54 -2.67 1.52", "S 1.56 -2.75 -1.60", "Mo -4.74 0.92 0.00", "S -3.08 0.00 1.52", "S -3.17 0.02 -1.60"], "well": ["Ar -0.01 -0.02 3.95", "Mo 3.14 -1.81 -0.03", "Mo 1.54 0.89 -0.08", "S 3.08 0.00 1.52", "S 3.17 0.02 -1.60", "Mo 4.74 0.92 0.00", "Mo -1.54 0.89 -0.08", "S 0.00 0.00 -1.66", "Mo -3.17 3.65 0.00", "S -1.54 2.67 1.52", "S -1.60 2.73 -1.60", "Mo 0.00 3.63 -0.03", "S 1.54 2.67 1.52", "S 1.60 2.73 -1.60", "Mo -1.58 -4.57 0.00", "Mo -3.14 -1.81 -0.03", "S -1.54 -2.67 1.52", "S -1.56 -2.75 -1.60", "Mo 1.58 -4.57 0.00", "Mo 0.00 -1.77 -0.08", "S 1.54 -2.67 1.52", "S 1.56 -2.75 -1.60", "Mo -4.74 0.92 0.00", "S -3.08 0.00 1.52", "S -3.17 0.02 -1.60"]}, "run_times": ["r²SCAN+rVV10 relaxations of the perfect sheet's unit in VASP, at eight lattice constants (3 atoms): 1,317 s on 8 vCPUs (AMD EPYC).", "r²SCAN+rVV10 relaxation in VASP, with any trials of other spin states, 4 runs (80 to 81 atoms): 375 to 1,305 s each on 32 vCPUs (AMD EPYC, Intel Xeon).", "a search for resting places and paths, by the learned potential PET-MAD-S 1.6 (81 atoms): 378 s on 8 vCPUs (AMD EPYC).", "single points in VASP, with any trials of other spin states, by r²SCAN+rVV10, rev-vdW-DF2, RPBE+D3(0), 2 runs (80 to 81 atoms): 3,545 to 4,031 s each on 16 vCPUs (AMD EPYC, Intel Xeon).", "single points in VASP, with any trials of other spin states, by r²SCAN+rVV10, HSE06+D3(BJ), 2 runs (80 to 81 atoms): 2,096 to 2,617 s each on 32 vCPUs (AMD EPYC, Intel Xeon).", "single points in VASP, with any trials of other spin states, by r²SCAN+rVV10, rev-vdW-DF2, RPBE+D3(0) (1 atoms): 309 s on 8 vCPUs (AMD EPYC).", "single points in VASP, with any trials of other spin states, by r²SCAN+rVV10, HSE06+D3(BJ) (1 atoms): 159 s on 8 vCPUs (AMD EPYC).", "single points in VASP, with any trials of other spin states, by r²SCAN+rVV10 (1 atoms): 88 s on 8 vCPUs (AMD EPYC)."]}